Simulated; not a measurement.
{"formula": "Hf3Ga2Sb", "space_group": "Pbcm", "property": "relaxed structure and formation energy", "method": {"name": "r²SCAN", "program": "dft", "known_error": "On alloys and other crystals with few anions or none in our tests, it missed measured formation enthalpies by 0.05 eV per atom and volumes by 1.5% on average. Its competing phases and elements may have used any of our builds. Put on one zero, their energies agreed within 0.13 meV per atom in nine of ten, but about one magnetic run in fifty ended in another state."}, "notes": ["A learned potential took the relaxation's first steps, and DFT finished it. No distortion of lower symmetry was looked for, except any that an order of spins or orbitals brings, so the crystal may be unstable against one.", "The values with spin–orbit coupling rest on a further run, with no atom moved. All the others leave it out.", "The hull is built from a list of measured and predicted phases of these elements, in the same method. Most of those were relaxed by a learned potential and then loosely by DFT, which in a few left the potential's cell as it was.", "In our tests the cohesive energies of 22 transition metals missed by 0.4 eV per atom on average, and a compound carries its elements' errors in proportion.", "The states at the Fermi level are averaged over about 0.1 eV.", "A label such as Hf1 counts that element's sites, in the structure's order.", "The formation energy is relative to hcp Hf, α-Ga and rhombohedral Sb.", "Our list of phases has no other structure of this formula, so none was compared."], "values": {"formation_energy_eV_per_atom": -0.618, "energy_above_hull_meV_per_atom": 0, "cohesive_energy_eV_per_atom": 5.17, "band_gap_eV": 0.0, "states_at_fermi_level_per_eV_per_atom": 0.46, "unenhanced_sommerfeld_coefficient_mJ_per_K2_per_mol_of_atoms": 1.09, "density_g_per_cm3": 11.54, "volume_Å3_per_atom": 19.1, "magnetic_order": "none", "formation_energy_with_spin_orbit_eV_per_atom": -0.619, "band_gap_with_spin_orbit_eV": 0.0, "states_at_fermi_level_with_spin_orbit_per_eV_per_atom": 0.48, "dimensions_of_bonding": 3, "is_polar": false, "nearest_neighbours_Å": {"Ga–Ga": 2.63, "Hf–Ga": 2.72, "Hf–Sb": 2.92}, "neighbours": {"Hf1": "2 Ga at 2.79 Å, 8 Hf (2 at 2.83 and 6 at 3.46 to 3.59 Å) and 4 Sb (2 at 2.93 and 2 at 3.00 Å)", "Hf2": "3 Ga (1 at 2.72 and 2 at 2.81 Å), 4 Sb (1 at 3.04, 1 at 3.05 and 2 at 3.06 Å) and 8 Hf (2 at 3.46, 4 at 3.59 and 2 at 3.63 Å)", "Hf3": "8 Ga at 2.81 to 3.01 Å, 1 Sb at 2.92 Å and 6 Hf (2 at 3.48, 2 at 3.53 and 2 at 3.59 Å)", "Ga1": "4 Ga (2 at 2.63 and 2 at 2.83 Å) and 6 Hf (2 at 2.81, 2 at 2.83 and 2 at 2.92 Å)", "Ga2": "2 Ga at 2.63 Å and 7 Hf at 2.72 to 3.01 Å", "Sb": "9 Hf at 2.92 to 3.06 Å and 2 Sb at 3.39 Å"}, "shortest_distances_of_other_pairs_Å": {"Ga–Sb": 3.88}, "lowest_mixture_of_other_formulas": [{"formula": "HfGa", "space_group": "I4_1/amd", "share_of_atoms": 0.667, "formation_energy_eV_per_atom": -0.604, "structure_is_by_analogy": true}, {"formula": "HfSb", "space_group": "Cmcm", "share_of_atoms": 0.333, "formation_energy_eV_per_atom": -0.624, "structure_is_from": "the Materials Project"}], "energy_above_that_mixture_meV_per_atom": -7}, "structure": {"cell": {"a": 9.324, "b": 8.7, "c": 5.653}, "sites": [["Hf", "4c", 0.118, 0.25, 0], ["Hf", "4d", 0.1976, 0.619, 0.25], ["Hf", "4d", 0.3905, 0.0296, 0.25], ["Ga", "4c", 0.5723, 0.25, 0], ["Ga", "4d", 0.3557, 0.3566, 0.25], ["Sb", "4d", 0.0871, 0.9474, 0.25]], "relaxed_in": "r²SCAN", "before_relaxation": {"source": "a calculated one from the Materials Cloud three-dimensional crystals database, as copied in the data set Massive Atomic Diversity", "space_group": "Pbcm", "cell": {"a": 9.274, "b": 8.636, "c": 5.619}, "sites": [["Hf", "4c", 0.1184, 0.25, 0], ["Hf", "4d", 0.1962, 0.6197, 0.25], ["Hf", "4d", 0.39, 0.0304, 0.25], ["Ga", "4c", 0.5735, 0.25, 0], ["Ga", "4d", 0.3558, 0.3581, 0.25], ["Sb", "4d", 0.0872, 0.9474, 0.25]]}}, "notes_on_the_results": {"notes": ["The HfGa in the mixture lies 29 meV per atom below a measured form, which is in space group Pbcm (COD 1522450).", "No lower state came from starting with parallel or opposed spins."]}, "run_times": {"relaxation_and_ground_state": ["The learned potential PET-MAD, first guess at the structure, which DFT may not use (24 atoms): 15 s on 4 vCPUs (AMD EPYC).", "r²SCAN single point, 3 runs (24 atoms): from 33 s (64 k-points, light settings) to 49 s (24 k-points, spin-polarised) on 4 vCPUs (AMD EPYC), summing to 2.0 min.", "r²SCAN single point, 11 runs: from 21 s (24 atoms, 72 k-points, spin-polarised, light settings) to 72 s (48 atoms, 32 k-points, spin-polarised, light settings) on 16 vCPUs (AMD EPYC), summing to 6.4 min.", "r²SCAN relaxation (24 atoms, 90 k-points, 5 steps): 26 s on 16 vCPUs (AMD EPYC).", "r²SCAN single point with band energies (24 atoms, 90 k-points, bands at 116 k-points): 48 s on 16 vCPUs (AMD EPYC).", "r²SCAN single point with density of states (24 atoms, 54 k-points, 432-point k-mesh for the density of states): 35 s on 16 vCPUs (AMD EPYC).", "r²SCAN+SOC single point with density of states (24 atoms, 54 k-points, 432-point k-mesh for the density of states): 2.3 min on 16 vCPUs (AMD EPYC).", "Together these used 2.9 vCPU-hours."]}}